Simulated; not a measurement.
{"formula": "Mn(N2H5)Cl3·2H2O", "space_group": "P2_1/c", "property": "electric field gradients and quadrupole couplings", "method": {"name": "r²SCAN+U+rVV10 (U = 1.7 eV on Mn)", "program": "dft", "known_error": "In our tests on 74 crystals, none a known magnet or with a U, 83 quadrupole couplings lay typically 10% from the measured ones, but small ones can be far off, and in four salts with nearly degenerate d orbitals Fe's Mössbauer splittings were mostly 1.6 to 3 times too large."}, "notes": ["The gradients are for atoms at rest. Vzz is the tensor's principal value of largest size. A coupling is the size of eQVzz/h, for the isotope's tabulated quadrupole moment Q (Stone, IAEA, INDC(NDS)-0833, 2021). A site's number counts its element's sites in the structure's order.", "The gradients are those of the magnetic state, whose order, uneven filling of the orbitals or slight distortion can give a site a gradient or an asymmetry that the structure's symmetry forbids. Where it makes a site's atoms differ, the largest is given. An NQR line leaves out the hyperfine field of that order, which would split it.", "Our tests had no ²H, and no ¹⁴N in a molecule. Where water or a CH₃, NH₃ or NH₄ group turns, a measured coupling is an average, and can be far smaller.", "The remaining notes are on the crystal's structure and ground state.", "In our tests on oxides of divalent Mn or Ni, the gap in r²SCAN with a U was mostly too narrow, by up to 1.8 eV.", "r²SCAN+U+rVV10 can choose the wrong magnetic order, or give one to a crystal that really has none."], "caution": "Some of these results are doubtful; see the notes after them.", "structure": {"cell": {"a": 5.433, "b": 13.735, "c": 11.071, "beta": 116.49}, "sites": [["N", "4e", 0.0193, 0.0157, 0.2853], ["N", "4e", 0.0185, 0.5751, 0.7196], ["H", "4e", 0.0763, 0.0651, 0.8845], ["H", "4e", 0.0898, 0.1279, 0.7572], ["H", "4e", 0.0937, 0.7091, 0.1311], ["H", "4e", 0.1198, 0.0009, 0.3866], ["H", "4e", 0.1825, 0.5284, 0.2369], ["H", "4e", 0.2063, 0.2162, 0.4753], ["H", "4e", 0.2469, 0.7467, 0.459], ["H", "4e", 0.2175, 0.5985, 0.7482], ["H", "4e", 0.3468, 0.6459, 0.4289], ["Mn", "4e", 0.222, 0.1517, 0.2401], ["O", "4e", 0.0879, 0.2275, 0.3791], ["O", "4e", 0.1846, 0.6824, 0.4191], ["Cl", "4e", 0.3392, 0.6127, 0.0555], ["Cl", "4e", 0.3551, 0.0504, 0.0947], ["Cl", "4e", 0.3911, 0.1885, 0.6944]], "relaxed_in": "r²SCAN+U+rVV10 (U = 1.7 eV on Mn)", "starting_structure": "a measured one from the Crystallography Open Database"}, "values": {"sites": {"N1": {"Vzz_1e21_V_per_m2": 11.0, "asymmetry": 0.87, "isotope": "14N", "quadrupole_coupling_size_MHz": 5.45, "highest_NQR_line_MHz": 5.27}, "N2": {"Vzz_1e21_V_per_m2": 6.02, "asymmetry": 0.1, "isotope": "14N", "quadrupole_coupling_size_MHz": 2.98, "highest_NQR_line_MHz": 2.3}, "H1": {"Vzz_1e21_V_per_m2": 2.55, "asymmetry": 0.08, "isotope": "2H", "quadrupole_coupling_size_MHz": 0.176, "highest_NQR_line_MHz": 0.135}, "H2": {"Vzz_1e21_V_per_m2": 2.67, "asymmetry": 0.04, "isotope": "2H", "quadrupole_coupling_size_MHz": 0.184, "highest_NQR_line_MHz": 0.14}, "H3": {"Vzz_1e21_V_per_m2": 3.79, "asymmetry": 0.11, "isotope": "2H", "quadrupole_coupling_size_MHz": 0.262, "highest_NQR_line_MHz": 0.204}, "H4": {"Vzz_1e21_V_per_m2": 3.09, "asymmetry": 0.16, "isotope": "2H", "quadrupole_coupling_size_MHz": 0.213, "highest_NQR_line_MHz": 0.169}, "H5": {"Vzz_1e21_V_per_m2": 3.08, "asymmetry": 0.15, "isotope": "2H", "quadrupole_coupling_size_MHz": 0.213, "highest_NQR_line_MHz": 0.168}, "H6": {"Vzz_1e21_V_per_m2": 3.56, "asymmetry": 0.13, "isotope": "2H", "quadrupole_coupling_size_MHz": 0.246, "highest_NQR_line_MHz": 0.192}, "H7": {"Vzz_1e21_V_per_m2": 3.62, "asymmetry": 0.14, "isotope": "2H", "quadrupole_coupling_size_MHz": 0.25, "highest_NQR_line_MHz": 0.196}, "H8": {"Vzz_1e21_V_per_m2": 2.78, "asymmetry": 0.08, "isotope": "2H", "quadrupole_coupling_size_MHz": 0.192, "highest_NQR_line_MHz": 0.148}, "H9": {"Vzz_1e21_V_per_m2": 3.66, "asymmetry": 0.15, "isotope": "2H", "quadrupole_coupling_size_MHz": 0.253, "highest_NQR_line_MHz": 0.199}, "Mn": {"Vzz_1e21_V_per_m2": 0.72, "asymmetry": 0.72, "isotope": "55Mn", "quadrupole_coupling_size_MHz": 5.76, "highest_NQR_line_MHz": 1.59}, "O1": {"Vzz_1e21_V_per_m2": -13.7, "asymmetry": 0.75, "isotope": "17O", "quadrupole_coupling_size_MHz": 8.49, "highest_NQR_line_MHz": 2.34}, "O2": {"Vzz_1e21_V_per_m2": -15.0, "asymmetry": 0.65, "isotope": "17O", "quadrupole_coupling_size_MHz": 9.27, "highest_NQR_line_MHz": 2.6}, "Cl1": {"Vzz_1e21_V_per_m2": 3.84, "asymmetry": 0.61, "Vzz_axis": "at 84° to the line to its nearest atom, an H", "isotope": "35Cl", "quadrupole_coupling_size_MHz": 7.59, "highest_NQR_line_MHz": 4.02}, "Cl2": {"Vzz_1e21_V_per_m2": 3.11, "asymmetry": 0.43, "Vzz_axis": "at 55° to the line to its nearest atom, an H", "isotope": "35Cl", "quadrupole_coupling_size_MHz": 6.15, "highest_NQR_line_MHz": 3.17}, "Cl3": {"Vzz_1e21_V_per_m2": 4.18, "asymmetry": 0.28, "Vzz_axis": "at 74° to the line to its nearest atom, an H", "isotope": "35Cl", "quadrupole_coupling_size_MHz": 8.26, "highest_NQR_line_MHz": 4.19}}}, "ground_state": {"method": "r²SCAN+U+rVV10", "program": "dft", "energy_above_hull_meV_per_atom": 83, "magnetic_order": "antiferromagnetic", "kind_of_order_is_decided_in_this_method": false}, "notes_on_the_results": {"notes": ["By Löwdin's projections, Cl1's p orbital along the axis of Vzz holds 1.86 electrons, and the two across it 1.90 each on average; Cl2's p orbital along the axis of Vzz holds 1.86 electrons, and the two across it 1.90 each on average; Cl3's p orbital along the axis of Vzz holds 1.85 electrons, and the two across it 1.91 each on average. These counts move charge from anions to cations, so they compare only between sites with like neighbours, and to about 0.03 electron. In our tests an imbalance of under 0.2 electron followed the gradient poorly.", "Where the asymmetry is near 1, Vzz's sign and axis say little.", "The remaining notes are on the crystal's structure and ground state.", "The magnetic order is undecided, since the lowest states are too close to rank with confidence.", "The gap depends on the order: in r²SCAN+U+rVV10 and on the same k-points, another state, with a net moment of 2.5 μB per formula unit, has a gap that is 0.20 eV narrower."]}, "run_times": {"this_property": ["r²SCAN+U+rVV10 single point with electric field gradients (68 atoms, 60 k-points, spin-polarised): 3.3 min on 16 vCPUs (Intel Xeon).", "r²SCAN+U+rVV10 single point (68 atoms, 60 k-points, spin-polarised): 2.5 min on 16 vCPUs (AMD EPYC).", "Together these used 92 vCPU-minutes."]}}